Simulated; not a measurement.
{"series": "Guests making the same hops into vacancies of amorphous TiB₂, in which only the guest changes", "guest": "Na", "host": "amorphous TiB₂", "what": "One Na atom on a site of Ti, hopping into a vacancy of that site's element beside it. A real glass needn't diffuse by vacancies, which can close up, above all when it's warm.", "method": "Plane-wave PAW DFT in our DFT code, in neutral cells at the host's own lattice, with a Gaussian smearing of 0.1 eV and no vibrational terms. r²SCAN relaxed the atoms to about 0.025 eV/Å, and ran climbing-image elastic bands to 0.06, at the one k-point (¼, ¼, ¼) and without the program's default test that a top has only one unstable direction. Its energies are single points with a search for lower electronic states, on a shifted 2×2×2 mesh, with a smooth cutoff centred on 510 eV, and are extrapolated to no smearing. PBEsol and RPBE have the same structures, scaled to the host's volume in that functional, with no relaxation or search of their own, so a very low barrier can come out negative. They start from r²SCAN's state, or for a foreign guest from V to Ni afresh, with a moment on it.", "search": "The learned potential PET-MAD-S 1.6 tried 24 random vacancies, each with up to three of its nearest like atoms. 24 stayed open at both ends of a hop with a barrier, and each took its easiest such hop. r²SCAN ran 12 of them for the host's own atom, and these are among those that it confirmed. So they aren't a fair sample of all its sites, and probably favour that atom over a guest. A guest starts from that atom's band. The potential also relaxed three bowed paths for it, and r²SCAN ran the lowest that went another way, if that was about as low. Other neighbours' hops, and the vacancy's way back round the guest, weren't tried.", "definitions": "The substitution energy is that of exchanging a host atom for the guest, with both elements as reservoirs. It and the binding count from any lower state to which the host relaxed once its atom was put back (host_settled_by_eV). A vacancy's formation energy is against its own element too. The binding is positive where the guest makes the vacancy cheaper to form. The barrier is the path's top over its start. The activation over the host's own atom is the guest's barrier, less that atom's on the same hop and less the binding. An element's reference is its crystal, relaxed in each functional: body-centred cubic Na; hexagonal close-packed Ti. A rate is (kT/h) exp(−barrier/kT), with that prefactor assumed, for a guest that is already at the start. It ignores the hop back, and so is no rate of diffusion. Neighbours lie within 0.45 Å of the sum of the two covalent radii. Charges and volumes are Bader's, and are null where the program warned of unstable basins at or beside the guest, and for Be, whose charges proved erratic. Moments are Hirshfeld's, and in a host that is otherwise no magnet a small one on the cell alone may be an artefact. atoms_near lists those within 3.6 Å of the guest, by their x, y and z from it in Å. band is at the one k-point, and gives each image's distance of the guest from its start in Å, and its energy in eV. Of the other bands, an unfinished one was usually stopped as too high, so its top is no saddle, and one to no well ends under 0.05 eV below its top. band's_warnings are the program's own codes. estimated_change_at_a_relaxed_volume_eV comes from the pressures and the bulk modulus, and isn't included in any value.", "lab_check": "This sort of host hasn't been checked. In metallic glasses, changes between guests in the main method's mean activation over the host's own atom missed those in measured activation energies of diffusion by 105% of their size.", "known_errors": "Sites differ, and one guest's barriers in one host scatter by a median 60% of their mean. A missed path leaves a barrier too high. Twice as many bowed paths from another seed moved 48 barriers by a mean of 0.000 eV (0.0% of their mean size). Going from the one k-point to the mesh moved 1309 barriers of voids and vacancies by a mean of 0.05 eV (5% of their mean size), and a 3×3×3 mesh then moved 16 voids' barriers by a mean of 0.02 eV (1% of their mean size). VASP's r²SCAN, on the same structures, differed from 23 barriers by a mean of 0.005 eV (0.5% of their mean size). The test of a top's order left 13 voids' barriers unchanged, 12 of them in metallic glasses. Three more, in trial cells of nitrides, gave no comparison, as the repeat found a lower start. No larger cell was tried.", "the_host": {"cells": "3 periodic cells with no surface, chosen from four or five for a low energy and no strong Bragg peak, though so small a cell can be partly ordered or demixed. Learned potentials quenched them from the melt (NEP89, under 1 GPa, at about 100 and 500 K/ps). The learned PET-MAD-S 1.6 annealed each briefly and kept whichever of 450 or more local disturbances, swaps of unlike atoms among them, lowered it, and r²SCAN relaxed it to about zero stress. Such a glass can still settle further, and a deposited film can be more porous, less pure or crystalline.", "atoms_in_a_cell": {"B": 80, "Ti": 40}, "in_r²SCAN_without_spin": {"density_g_cm3": 4.17, "one_cell's_rough_bulk_modulus_GPa": 210, "states_at_the_Fermi_level_per_eV_and_atom": 0.28, "mean_Bader_charges_e": {"B": -0.72, "Ti": 1.43}}}, "over_the_hops": {"on_Ti_sites": {"substitution_energy_eV": {"count": 4, "mean": {"r²SCAN": 3.56, "PBEsol": 3.87, "RPBE": 3.65}, "r²SCAN's_range": [2.82, 4.15], "r²SCAN's_standard_error": 0.28, "methods'_agreement_beyond_0.05_eV": {"on_each_member's_sign": {"agree": 4, "disagree": 0}, "on_each_pair's_order": {"agree": 5, "disagree": 0, "too_close_to_tell": 1}}}, "binding_to_the_vacancy_eV": {"count": 4, "mean": {"r²SCAN": 0.22, "PBEsol": 0.21, "RPBE": 0.23}, "r²SCAN's_range": [-0.05, 0.52], "r²SCAN's_standard_error": 0.12, "methods'_agreement_beyond_0.05_eV": {"on_each_member's_sign": {"agree": 3, "disagree": 0, "too_close_to_tell": 1}, "on_each_pair's_order": {"agree": 6, "disagree": 0}}}, "barrier_eV": {"count": 4, "mean": {"r²SCAN": 0.64, "PBEsol": 0.58, "RPBE": 0.61}, "r²SCAN's_range": [0.5, 0.78], "r²SCAN's_standard_error": 0.06, "methods'_agreement_beyond_0.05_eV": {"on_each_member's_sign": {"agree": 4, "disagree": 0}, "on_each_pair's_order": {"agree": 3, "disagree": 0, "too_close_to_tell": 3}}}, "activation_over_the_host's_own_atom_eV": {"count": 4, "mean": {"r²SCAN": -1.29, "PBEsol": -1.36, "RPBE": -1.28}, "r²SCAN's_range": [-1.95, -0.85], "r²SCAN's_standard_error": 0.24, "methods'_agreement_beyond_0.05_eV": {"on_each_member's_sign": {"agree": 4, "disagree": 0}, "on_each_pair's_order": {"agree": 6, "disagree": 0}}}}}, "hops": [{"hop": 1, "cell": 2, "between_sites_of": "Ti", "doubts": ["Some of these results are doubtful; see the notes after them."], "barrier_eV": {"r²SCAN": 0.62, "PBEsol": 0.58, "RPBE": 0.62}, "end_over_start_eV": {"r²SCAN": 0.54, "PBEsol": 0.39, "RPBE": 0.53}, "substitution_energy_eV": {"r²SCAN": 3.66, "PBEsol": 3.97, "RPBE": 3.75}, "binding_to_the_vacancy_eV": {"r²SCAN": -0.05, "PBEsol": -0.04, "RPBE": -0.03}, "activation_over_the_host's_own_atom_eV": {"r²SCAN": -1.03, "PBEsol": -1.09, "RPBE": -0.98}, "barrier_of_the_host's_own_atom_eV": {"r²SCAN": 1.7, "PBEsol": 1.71, "RPBE": 1.64}, "vacancy's_formation_energy_with_no_guest_eV": {"r²SCAN": 2.41, "PBEsol": 2.81, "RPBE": 2.27}, "log10_of_the_hop's_rate_per_s": {"100 °C": {"r²SCAN": 4.5, "PBEsol": 5.1, "RPBE": 4.5, "spread": 0.6}, "400 °C": {"r²SCAN": 8.5, "PBEsol": 8.8, "RPBE": 8.5, "spread": 0.3}}, "in_r²SCAN": {"with_no_vacancy": {"distance_from_the_site_Å": 0.3, "neighbours": {"B": {"count": 10, "shortest_Å": 2.31, "mean_Å": 2.55}, "Ti": {"count": 8, "shortest_Å": 2.79, "mean_Å": 3.11}}, "charge_e": 0.77, "volume_Å³": 6.6, "moment_μB": 0.0, "cell's_moment_μB": 0.3}, "at_the_start": {"neighbours": {"B": {"count": 9, "shortest_Å": 2.26, "mean_Å": 2.48}, "Ti": {"count": 7, "shortest_Å": 2.87, "mean_Å": 3.17}}, "charge_e": 0.78, "volume_Å³": 6.7, "moment_μB": 0.0, "atoms_near": "B -1.47 1.20 -1.22; B 1.43 1.05 1.61; B 0.34 -2.27 0.78; B -0.04 2.01 1.37; B 2.41 0.05 0.42; B 1.95 -1.58 0.09; B -2.18 -0.51 -1.19; B -0.57 -1.46 2.05; B -1.52 2.23 0.21; Ti -1.91 -2.13 0.25; Ti 0.71 -2.43 -1.69; B 1.49 2.55 0.71; B 2.54 1.63 -0.51; Ti 0.71 2.24 -2.00; Ti -0.16 0.41 3.11; Ti 1.78 -1.20 2.33; Ti -0.56 -0.16 -3.14; B -1.74 -1.92 -2.14"}, "at_the_top": {"neighbours": {"B": {"count": 10, "shortest_Å": 2.25, "mean_Å": 2.56}, "Ti": {"count": 5, "shortest_Å": 2.56, "mean_Å": 3.14}}, "charge_e": 0.78, "volume_Å³": 6.8, "moment_μB": 0.0, "atoms_near": "B 0.49 -1.66 1.43; B 0.99 1.95 0.63; B -0.41 1.04 -1.98; B -0.56 2.20 -0.62; B -1.17 -0.66 -1.96; Ti -0.93 -2.33 -0.51; B 2.37 0.91 0.79; B 1.30 -2.36 0.02; Ti 1.11 0.26 2.58; B -1.29 -1.92 1.68; B -2.17 1.90 0.16; B -2.66 -0.88 -0.91; B -2.72 -1.43 0.79; Ti -0.76 2.53 1.85; B -3.26 0.47 0.03; B 3.27 -0.03 -0.42; B 2.92 -1.68 -0.70; Ti 2.80 -1.32 1.50; B 2.49 2.46 -0.03; B -2.77 1.36 1.75"}, "moving_most_across_the_top": "the guest", "at_the_end": {"neighbours": {"B": {"count": 11, "shortest_Å": 2.32, "mean_Å": 2.53}, "Ti": {"count": 5, "shortest_Å": 2.6, "mean_Å": 3.1}}, "charge_e": 0.78, "volume_Å³": 6.6, "moment_μB": 0.0}, "jump_Å": 2.01, "neighbours_left_behind": 9, "other_atoms_that_moved_over_1_Å": [], "band": [[0.0, 0.0], [0.6, 0.33], [1.2, 0.61], [1.8, 0.48], [2.0, 0.45], [2.0, 0.53], [2.0, 0.61], [2.0, 0.59]], "band's_warnings": ["neb_end_point"], "moved_with_spin": false, "rise_in_the_cell's_pressure_from_start_to_top_GPa": 0.02, "estimated_change_at_a_relaxed_volume_eV": {"barrier": 0.0}}, "notes_on_the_results": {"doubts": ["The end lies under 0.05 eV below the top, on the band or in the single points, so the guest may fall straight back."]}}, {"hop": 2, "cell": 2, "between_sites_of": "Ti", "barrier_eV": {"r²SCAN": 0.78, "PBEsol": 0.62, "RPBE": 0.71}, "end_over_start_eV": {"r²SCAN": -0.91, "PBEsol": -1.04, "RPBE": -0.83}, "substitution_energy_eV": {"r²SCAN": 2.82, "PBEsol": 3.08, "RPBE": 2.93}, "binding_to_the_vacancy_eV": {"r²SCAN": 0.14, "PBEsol": 0.11, "RPBE": 0.14}, "activation_over_the_host's_own_atom_eV": {"r²SCAN": -0.85, "PBEsol": -0.96, "RPBE": -0.92}, "barrier_of_the_host's_own_atom_eV": {"r²SCAN": 1.49, "PBEsol": 1.47, "RPBE": 1.5}, "vacancy's_formation_energy_with_no_guest_eV": {"r²SCAN": 3.32, "PBEsol": 3.61, "RPBE": 3.05}, "log10_of_the_hop's_rate_per_s": {"100 °C": {"r²SCAN": 2.4, "PBEsol": 4.6, "RPBE": 3.3, "spread": 2.2}, "400 °C": {"r²SCAN": 7.3, "PBEsol": 8.5, "RPBE": 7.9, "spread": 1.2}}, "in_r²SCAN": {"with_no_vacancy": {"distance_from_the_site_Å": 0.2, "neighbours": {"B": {"count": 10, "shortest_Å": 2.43, "mean_Å": 2.63}, "Ti": {"count": 7, "shortest_Å": 2.78, "mean_Å": 3.09}}, "charge_e": 0.78, "volume_Å³": 6.9, "moment_μB": 0.0}, "at_the_start": {"neighbours": {"B": {"count": 9, "shortest_Å": 2.47, "mean_Å": 2.63}, "Ti": {"count": 6, "shortest_Å": 2.76, "mean_Å": 3.05}}, "charge_e": 0.78, "volume_Å³": 7.1, "moment_μB": 0.0, "atoms_near": "B -0.60 2.37 0.33; B 2.48 0.31 -0.23; B 1.93 -0.44 1.58; B -2.20 -0.84 0.95; B 0.48 2.30 -1.06; B 1.23 -1.33 -1.91; B -2.09 1.60 0.74; Ti -1.12 -2.27 -1.10; B -2.74 0.30 -0.29; Ti 1.75 1.87 1.25; B 2.04 1.78 -1.00; Ti -0.46 -2.05 2.07; B 0.87 0.52 2.82; Ti -0.55 -0.29 -2.97; Ti -1.78 1.94 -1.57; B -2.50 -0.32 -1.92; B -2.13 0.30 2.35; B 1.17 -2.91 -1.39; B -0.70 -0.13 3.46; B 1.74 -1.96 2.44"}, "at_the_top": {"neighbours": {"B": {"count": 7, "shortest_Å": 2.23, "mean_Å": 2.52}, "Ti": {"count": 6, "shortest_Å": 2.75, "mean_Å": 3.22}}, "charge_e": 0.78, "volume_Å³": 7.5, "moment_μB": 0.0, "atoms_near": "B 0.70 0.78 1.97; B 0.35 -0.17 -2.23; B 0.09 -1.70 -1.66; B 1.59 1.74 -0.50; B 0.72 -0.83 2.44; Ti -1.48 -0.81 2.17; B -2.70 0.39 0.74; Ti -2.41 -0.98 -1.22; B 2.21 1.49 1.08; B -2.70 1.22 -0.70; B 0.21 -2.40 2.02; Ti 0.56 3.04 1.07; B 3.04 0.97 -0.84; Ti -1.03 -3.18 0.27; B -0.72 -1.13 -3.10; B -0.31 1.86 2.80; Ti -1.62 1.02 -2.94; B 1.04 -3.05 -1.44; B 1.04 3.15 -1.24; Ti 1.82 1.55 -2.69"}, "moving_most_across_the_top": "the guest", "at_the_end": {"neighbours": {"B": {"count": 12, "shortest_Å": 2.48, "mean_Å": 2.65}, "Ti": {"count": 5, "shortest_Å": 3.19, "mean_Å": 3.38}}, "charge_e": 0.82, "volume_Å³": 7.5, "moment_μB": 0.0}, "jump_Å": 3.85, "neighbours_left_behind": 12, "other_atoms_that_moved_over_1_Å": [], "band": [[0.0, 0.0], [0.2, 0.18], [0.5, 0.49], [1.0, 0.76], [1.7, 0.87], [2.5, 0.41], [3.1, -0.35], [3.6, -0.86], [3.9, -0.98], [3.8, -1.01], [3.9, -1.01]], "band's_warnings": ["neb_end_point"], "moved_with_spin": false, "rise_in_the_cell's_pressure_from_start_to_top_GPa": -0.12, "estimated_change_at_a_relaxed_volume_eV": {"barrier": 0.0}}}, {"hop": 3, "cell": 3, "between_sites_of": "Ti", "barrier_eV": {"r²SCAN": 0.67, "PBEsol": 0.63, "RPBE": 0.65}, "end_over_start_eV": {"r²SCAN": 0.01, "PBEsol": -0.07, "RPBE": 0.02}, "substitution_energy_eV": {"r²SCAN": 3.63, "PBEsol": 4.07, "RPBE": 3.73}, "binding_to_the_vacancy_eV": {"r²SCAN": 0.52, "PBEsol": 0.55, "RPBE": 0.51}, "activation_over_the_host's_own_atom_eV": {"r²SCAN": -1.35, "PBEsol": -1.44, "RPBE": -1.32}, "barrier_of_the_host's_own_atom_eV": {"r²SCAN": 1.51, "PBEsol": 1.51, "RPBE": 1.46}, "vacancy's_formation_energy_with_no_guest_eV": {"r²SCAN": 3.97, "PBEsol": 4.35, "RPBE": 3.72}, "log10_of_the_hop's_rate_per_s": {"100 °C": {"r²SCAN": 3.8, "PBEsol": 4.4, "RPBE": 4.1, "spread": 0.6}, "400 °C": {"r²SCAN": 8.1, "PBEsol": 8.4, "RPBE": 8.3, "spread": 0.3}}, "in_r²SCAN": {"with_no_vacancy": {"distance_from_the_site_Å": 0.5, "neighbours": {"B": {"count": 9, "shortest_Å": 2.34, "mean_Å": 2.54}, "Ti": {"count": 6, "shortest_Å": 2.84, "mean_Å": 3.06}}, "charge_e": 0.78, "volume_Å³": 6.7, "moment_μB": 0.0}, "at_the_start": {"neighbours": {"B": {"count": 10, "shortest_Å": 2.31, "mean_Å": 2.58}, "Ti": {"count": 6, "shortest_Å": 3.03, "mean_Å": 3.26}}, "charge_e": 0.79, "volume_Å³": 7.0, "moment_μB": 0.0, "atoms_near": "B 1.79 0.24 1.45; B -1.12 1.81 -1.06; B -2.09 0.45 -1.06; B 1.28 0.53 -2.01; B -2.15 -1.16 -0.62; B 1.16 -1.28 1.85; B 0.03 1.51 -2.29; B -1.10 -0.02 2.55; B 1.55 -1.19 -2.02; B -0.61 1.59 2.28; B 1.12 1.87 2.02; Ti 1.68 -2.52 0.03; Ti -1.41 -2.28 1.60; Ti -2.88 0.39 1.19; B -1.94 -0.99 -2.34; Ti 3.12 0.25 -0.74; B -0.92 3.15 0.00; Ti -0.16 -2.65 -2.12; B -1.77 2.67 1.40; B 2.77 1.60 1.63"}, "at_the_top": {"neighbours": {"B": {"count": 10, "shortest_Å": 2.19, "mean_Å": 2.51}, "Ti": {"count": 5, "shortest_Å": 2.93, "mean_Å": 3.32}}, "charge_e": 0.8, "volume_Å³": 7.0, "moment_μB": 0.0, "atoms_near": "B 1.64 -1.04 1.03; B -1.76 0.82 -1.20; B 0.89 -0.45 -2.19; B 0.77 1.18 2.00; B -0.90 0.77 2.16; B -0.51 0.44 -2.39; B -1.83 -0.77 -1.63; B -1.56 2.05 -0.09; B 2.28 0.41 1.58; B -1.42 -0.86 2.31; Ti -2.84 -0.27 0.66; B 0.83 -2.28 1.75; Ti 2.81 -0.67 -0.93; B -2.17 1.88 1.49; B 1.59 2.55 1.26; B -2.32 -2.18 -0.91; B 1.27 -2.15 -2.25; Ti 0.62 -0.73 3.29; Ti 1.44 -3.23 -0.12"}, "moving_most_across_the_top": "the guest", "at_the_end": {"neighbours": {"B": {"count": 12, "shortest_Å": 2.41, "mean_Å": 2.59}, "Ti": {"count": 5, "shortest_Å": 2.87, "mean_Å": 3.11}}, "charge_e": 0.79, "volume_Å³": 6.7, "moment_μB": 0.0}, "jump_Å": 2.39, "neighbours_left_behind": 11, "other_atoms_that_moved_over_1_Å": [], "band": [[0.0, 0.0], [0.1, 0.13], [0.3, 0.42], [0.6, 0.53], [1.0, 0.57], [1.5, 0.43], [1.9, 0.15], [2.4, -0.08]], "moved_with_spin": false, "rise_in_the_cell's_pressure_from_start_to_top_GPa": 0.03, "estimated_change_at_a_relaxed_volume_eV": {"barrier": 0.0}}}, {"hop": 4, "cell": 3, "between_sites_of": "Ti", "barrier_eV": {"r²SCAN": 0.5, "PBEsol": 0.51, "RPBE": 0.47}, "end_over_start_eV": {"r²SCAN": 0.15, "PBEsol": 0.15, "RPBE": 0.15}, "substitution_energy_eV": {"r²SCAN": 4.15, "PBEsol": 4.38, "RPBE": 4.21}, "binding_to_the_vacancy_eV": {"r²SCAN": 0.3, "PBEsol": 0.23, "RPBE": 0.3}, "activation_over_the_host's_own_atom_eV": {"r²SCAN": -1.95, "PBEsol": -1.97, "RPBE": -1.9}, "barrier_of_the_host's_own_atom_eV": {"r²SCAN": 2.16, "PBEsol": 2.25, "RPBE": 2.08}, "vacancy's_formation_energy_with_no_guest_eV": {"r²SCAN": 3.67, "PBEsol": 3.9, "RPBE": 3.43}, "log10_of_the_hop's_rate_per_s": {"100 °C": {"r²SCAN": 6.1, "PBEsol": 6.0, "RPBE": 6.5, "spread": 0.5}, "400 °C": {"r²SCAN": 9.4, "PBEsol": 9.3, "RPBE": 9.6, "spread": 0.3}}, "in_r²SCAN": {"with_no_vacancy": {"distance_from_the_site_Å": 0.1, "neighbours": {"B": {"count": 8, "shortest_Å": 2.33, "mean_Å": 2.42}, "Ti": {"count": 8, "shortest_Å": 2.72, "mean_Å": 3.07}}, "charge_e": 0.76, "volume_Å³": 6.3, "moment_μB": 0.0}, "at_the_start": {"neighbours": {"B": {"count": 9, "shortest_Å": 2.35, "mean_Å": 2.51}, "Ti": {"count": 8, "shortest_Å": 2.71, "mean_Å": 3.25}}, "charge_e": 0.77, "volume_Å³": 6.7, "moment_μB": 0.0, "atoms_near": "B -0.47 -1.29 1.90; B 2.02 1.23 -0.06; B -1.68 0.25 -1.78; B -0.12 -0.28 -2.45; B -0.94 -2.22 0.55; B -1.94 1.43 -0.54; B -1.95 1.22 1.25; B 0.90 -1.58 -1.93; B 0.49 -2.59 -0.57; Ti 1.85 0.03 1.98; Ti 0.08 2.20 -1.95; B -1.36 2.60 0.65; Ti -1.39 -2.13 -1.74; Ti -2.99 -0.79 0.58; Ti 2.09 0.35 -2.34; B 1.45 2.85 0.05"}, "at_the_top": {"neighbours": {"B": {"count": 7, "shortest_Å": 2.24, "mean_Å": 2.5}, "Ti": {"count": 4, "shortest_Å": 2.55, "mean_Å": 2.99}}, "charge_e": 0.78, "volume_Å³": 7.1, "moment_μB": 0.0, "atoms_near": "B -2.11 0.30 0.67; B 2.10 0.20 -0.84; B -2.01 0.42 -1.14; Ti 1.89 -1.19 1.23; B 1.57 1.86 -0.75; B -1.77 1.83 0.24; B -0.41 -2.28 1.14; B -1.57 -0.79 -2.33; Ti 0.22 1.18 -2.68; B 0.96 0.28 2.80; B 0.31 2.87 -1.05; Ti -1.28 -0.90 2.71; B -0.76 3.16 0.27; B -0.82 -3.17 -0.21; B -0.03 -1.27 -3.05; Ti -2.85 -1.77 -0.15; B 1.78 1.73 2.40; B 2.75 1.32 -1.91"}, "moving_most_across_the_top": "the guest", "at_the_end": {"neighbours": {"B": {"count": 9, "shortest_Å": 2.31, "mean_Å": 2.49}, "Ti": {"count": 6, "shortest_Å": 2.68, "mean_Å": 3.15}}, "charge_e": 0.78, "volume_Å³": 6.8, "moment_μB": 0.0}, "jump_Å": 2.4, "neighbours_left_behind": 11, "other_atoms_that_moved_over_1_Å": [], "band": [[0.0, 0.0], [0.1, 0.05], [0.3, 0.17], [0.8, 0.45], [1.3, 0.58], [1.8, 0.41], [2.4, 0.22]], "moved_with_spin": false, "rise_in_the_cell's_pressure_from_start_to_top_GPa": 0.29, "estimated_change_at_a_relaxed_volume_eV": {"barrier": 0.0}}}], "run_times": ["r²SCAN relaxations and elastic bands in our DFT code, for a hop into a vacancy, 4 runs (119 atoms): 24 to 36 s each on one H200.", "searches for lower electronic states, and single points in r²SCAN, PBEsol and RPBE, in our DFT code, 6 runs (119 to 120 atoms): 23 to 74 s each on one H200.", "a search for paths on the learned potential PET-MAD-S 1.6, 4 runs (119 atoms): 510 to 805 s each on 4 vCPUs (AMD EPYC).", "r²SCAN relaxations and elastic bands in our DFT code, for a hop into a vacancy, 4 runs (119 atoms): 19 to 41 s each on one H100.", "searches for lower electronic states, and single points in r²SCAN, PBEsol and RPBE, in our DFT code, 9 runs (119 to 120 atoms): 22 to 68 s each on one H100.", "r²SCAN relaxations in our DFT code, of a guest on the host's site, 4 runs (120 atoms): 77 to 120 s each on 8 vCPUs (AMD EPYC, AMD EPYC 9755, Intel Xeon).", "r²SCAN relaxation of an element's crystal in our DFT code, 2 runs (1 to 2 atoms): 8 to 12 s each on 8 vCPUs (AMD EPYC).", "PBEsol relaxation of an element's crystal in our DFT code, 2 runs (1 to 2 atoms): 6 to 8 s each on 8 vCPUs (AMD EPYC).", "RPBE relaxation of an element's crystal in our DFT code, 2 runs (1 to 2 atoms): 7 to 8 s each on 8 vCPUs (AMD EPYC)."]}